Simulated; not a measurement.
{"formula": "C20S2F14", "space_group": "C2/m", "property": "band gap", "method": {"name": "HSE06, without phonons or spin–orbit coupling, but for the values that name the coupling", "program": "dft", "known_error": ""}, "notes": ["Coordinates of k are in the reciprocal axes of the conventional cell."], "values": {"band_gap_eV": 2.68, "gap_type": "indirect, but nearly direct", "valence_top_at": "zone-boundary point k = (0, 0, 0.5)", "conduction_bottom_at": "zone-boundary point k = (1, 0, 0)", "least_direct_gap_eV": 2.71, "least_direct_gap_at": "zone-boundary point k = (1, 0, 0)", "band_gap_with_spin_orbit_eV": 2.68}, "structure": {"cell": {"a": 7.717, "b": 6.298, "c": 17.525, "beta": 97.94}, "sites": [["C", "4i", 0.0123, 0, 0.1637], ["C", "4i", 0.0128, 0, 0.9195], ["C", "4i", 0.0467, 0, 0.7047], ["C", "4i", 0.106, 0, 0.7828], ["C", "4i", 0.1314, 0, 0.3247], ["C", "4i", 0.1503, 0, 0.0517], ["C", "4i", 0.1625, 0, 0.9738], ["C", "4i", 0.1811, 0, 0.4111], ["C", "4i", 0.1917, 0, 0.1933], ["C", "4i", 0.2494, 0, 0.2719], ["S", "4i", 0.33, 0, 0.1231], ["F", "4i", 0.1656, 0, 0.6564], ["F", "4i", 0.2789, 0, 0.8045], ["F", "4i", 0.3231, 0, 0.9528], ["F", "4i", 0.3535, 0, 0.4323], ["F", "4i", 0.4223, 0, 0.2941], ["F", "8j", 0.1148, 0.172, 0.4418]], "relaxed_in": "r²SCAN+rVV10", "starting_structure": "a measured one from the Crystallography Open Database"}, "ground_state": {"method": "r²SCAN+rVV10", "program": "dft", "energy_above_hull_meV_per_atom": 222, "band_gap_eV": 2.09, "magnetic_order": "none"}, "notes_on_the_results": {"notes": ["Spin–orbit coupling doesn't change the gap in r²SCAN on this structure, and so is taken not to change HSE06's."]}, "run_times": {"this_property": ["HSE06 single point with band energies (36 atoms, 30 k-points, bands at 4 k-points): 35 s on 16 vCPUs (AMD EPYC).", "r²SCAN single point (36 atoms, 24 k-points): 14 s on 4 vCPUs (Intel Xeon).", "r²SCAN single point (36 atoms, 100 k-points): 10 s on 16 vCPUs (AMD EPYC).", "r²SCAN single point with band energies, 2 runs (36 atoms, 24 k-points): 10 s (bands at 21 k-points) and 13 s (bands at 64 k-points) on 16 vCPUs (AMD EPYC).", "r²SCAN+SOC single point with band energies (36 atoms, 24 k-points, with a search for the band edges over many further k-points): 25 s on 16 vCPUs (AMD EPYC).", "Together these used 26 vCPU-minutes.", "Of these, the runs added for a study of the band edges with spin–orbit coupling (methods run: r²SCAN, r²SCAN+SOC) used 16 vCPU-minutes.", "A calculation may also rest on runs that weren't added for it."]}}